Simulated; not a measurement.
{"formula": "FeTe", "space_group": "Cmme", "property": "effective masses", "method": {"name": "r²SCAN+rVV10 without spin–orbit coupling or phonons, as the bare bands' conductivity masses, averaged over each edge's carriers at 300 K", "program": "The DFT code and BoltzTraP2 26.3.1", "known_error": "We have no test on magnets, whose masses depend strongly on the functional."}, "notes": ["The layers lie in the ab plane.", "A carrier's mass is the harmonic mean over directions.", "The distance to the next band is the least at one k-point, among the states within 0.1 eV of the edge.", "The moments are held in their order, which a real crystal may have lost at 300 K. Another order, even of nearly the same energy, can halve or double a heavy mass.", "The remaining notes are on the crystal's structure and ground state.", "In square sheets of Fe in tetrahedra, r²SCAN gives moments that are too large, and often a gap. Real crystals with such sheets are mostly metals, with smaller moments or, as in FeSe and LiFeAs, no magnetic order.", "r²SCAN+rVV10 can choose the wrong magnetic order, or give one to a crystal that really has none."], "caution": "Some of these results are doubtful; see the notes after them.", "values": {"electron_mass_mₑ": 1.4, "electron_masses_by_direction_mₑ": {"along a": 1.1, "along b": 1.3, "along c": 1.9}, "electron_mass_within_layers_mₑ": 1.2, "electron_density_of_states_mass_mₑ": 2.1, "effective_density_of_conduction_states_at_300_K_per_cm3": 7.4e+19, "distance_to_the_next_conduction_band_of_its_spin_eV": 0.05, "hole_mass_mₑ": 1.3, "hole_masses_by_direction_mₑ": {"along b": 0.75, "along a": 1.2, "along c": 24}, "hole_mass_within_layers_mₑ": 0.91, "hole_density_of_states_mass_mₑ": 2.6, "effective_density_of_valence_states_at_300_K_per_cm3": 1e+20, "distance_to_the_next_valence_band_of_its_spin_eV": 0.86}, "structure": {"cell": {"a": 5.499, "b": 5.883, "c": 6.217}, "sites": [["Fe", "4a", 0.25, 0, 0], ["Te", "4g", 0, 0.25, 0.2675]], "relaxed_in": "r²SCAN+rVV10", "starting_structure": "a calculated one from the Materials Project"}, "ground_state": {"method": "r²SCAN+rVV10", "program": "dft", "energy_above_hull_meV_per_atom": 0, "magnetic_order": "antiferromagnetic"}, "notes_on_the_results": {"notes": ["The gap of these bands, 0.46 eV, is well under HSE06's, 1.11, but HSE06 can overstate the gaps of such compounds, so either may be the nearer.", "The real crystal may be a metal, without these band edges.", "The magnetic cell is twice as large as the crystal's primitive cell. That folds the bands, so the next band can be the same one, brought from another wavevector.", "The remaining notes are on the crystal's structure and ground state.", "The crystal's relaxation began in space group P4/nmm with 4 atoms in the primitive cell, and didn't keep that symmetry.", "Only estimates put some other structures of this formula higher, so one may still be lower. They rest partly on a stored DFT result in the DFT code's r²SCAN, shifted by a fit to the scale of the DFT code's r²SCAN+rVV10, and partly on a structure that a learned potential relaxed, and DFT didn't."]}, "run_times": {"this_property": ["r²SCAN+rVV10 single point with band energies, 5 runs (8 atoms, 200 k-points, spin-polarised): from 11 s (bands at 54 k-points) to 40 s (bands at 265 k-points) on 16 vCPUs (AMD EPYC), summing to 2.1 min.", "r²SCAN+rVV10 single point with band energies (8 atoms, 200 k-points, bands at 1 k-point, spin-polarised): 25 s on 4 vCPUs (AMD EPYC).", "BoltzTraP2, band interpolation and Boltzmann transport (8 atoms, 12 bands, 567 irreducible k-points): 9 s on 4 vCPUs (AMD EPYC).", "Together these used 36 vCPU-minutes."]}}